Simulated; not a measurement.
{"title": "AsH₃(g) + H* → AsH₂* + H₂(g), at a surface Si atom on H-covered Si(111)", "sort": "exchange with a surface group", "process": "epitaxy on Si from the vapour, or its doping, pretreatment or contamination", "equation": "AsH₃(g) + H* → AsH₂* + H₂(g)", "surface": "H-covered Si(111): unreconstructed. Each dangling bond bears H. The site is a surface Si atom. In the equation, * marks a group on the surface.", "molecules": ["arsine"], "series": [{"series": "exchange with a surface group, as the reaction changes (crystal: Si; face: (111); cover of the other sites: H; at a surface Si atom)", "what_changes": "the reaction", "here": "AsH₃(g) + H* → AsH₂* + H₂(g)"}, {"series": "exchange with a surface group, as the face changes (reaction: AsH₃(g) + H* → AsH₂* + H₂(g); crystal: Si; cover of the other sites: H)", "what_changes": "the face", "here": "(111), at a surface Si atom"}, {"series": "exchange with a surface group, as the crystal changes (reaction: AsH₃(g) + H* → AsH₂* + H₂(g); face: (111); cover of the other sites: H)", "what_changes": "the crystal", "here": "Si, at a surface Si atom"}], "method": {"slab": "The slab has 8 atomic layers, and was built at the bulk's r²SCAN+rVV10 lattice constants. Its lowest two layers are held, as is the underside's ending of H. The top's reconstruction and cover were chosen, and weren't tested against others. For this record DFT relaxed all but the 27 held atoms of the slab's 90 (Si₇₂H₁₈), in a periodic cell of 11.53 by 11.53 Å at 120° (1.15 nm²) that is 30 Å high. Any DFT that went into making the slab beforehand, as for its lattice constants, was done in our DFT code, another plane-wave PAW code.", "dft": "Plane-wave PAW DFT in VASP 6.6.1, with a cutoff of 500 eV, a 2×2 mesh of k-points shifted from Γ by 0.5 and 0.5 of a step, Gaussian smearing of 0.02 eV and a dipole correction. Each gas is one molecule in a box, at the same cutoff. The PAW datasets are VASP's As_d, H_GW and Si, whose projectors are applied in real space on slabs. Structures were converged on r²SCAN+rVV10's own forces, to 0.03 eV/Å unless a doubt says otherwise, by our optimiser, in which a learned potential only chooses the next point. Each energy is then a single point from a fresh start, with its total moment held at a whole number. Where a closed shell on a slab had orbitals that polarise easily, or a narrow gap, a start with opposed moments was tried too, and a triplet if that won, if the gap was narrow or, in r²SCAN+rVV10, if one atom had filled and empty levels close together. A molecule with a small gap was tried at other total moments. Other methods began from r²SCAN+rVV10's moments, and on a slab kept an open shell's total. The lowest state is given, and that search can miss a lower one. The values in HSE06-D3(BJ), rev-vdW-DF2 and RPBE are such single points on r²SCAN+rVV10's structures, and not those methods' own minima or saddles. RPBE has no dispersion term, so can put a state that dispersion binds, as it does a large adsorbed molecule, far too high. Short launches in RPBE start each run, seed its spins, and print the charges of r²SCAN+rVV10's orbitals, which they then hold still. Their energies and forces, of which VASP can warn, aren't used.", "search": "Paths were searched with the potential PET-MAD (PET-MAD-S 1.6, learned from r²SCAN without spin), with D3(BJ) added. From 1 choice of reacting atoms it relaxed 144 poses with the bonds half made, tried to climb from 22 of them to saddles, and drove the bonds from 10 other starts, and found 26 paths, repeats included. One of the lowest paths was then tried in DFT. Each saddle has a negative curvature in DFT, and was followed down on both sides. A lower path, or another reaction altogether, may exist. Any barrier between the gas and the path's start wasn't searched for in DFT.", "clusters": "A value “on a cluster” is the slab's in HSE06-D3(BJ), plus the named method's less HSE06-D3(BJ)'s on H13AsSi4, which is cut from each structure around the reacting atoms, with H on its 9 cut bonds. A gas is its own cluster. Those runs are PySCF's, all-electron and scalar-relativistic (X2C), with density fitting and no counterpoise correction. The functionals are in x2c-TZVPPall with added diffuse functions, and the VV10 and rVV10 terms are evaluated on densities that were converged without them. CCSD(T) is on restricted Hartree–Fock orbitals in x2c-TZVPPall, with a frozen core, and without the empty natural orbitals that MP2 and HSE06 hardly fill. MP2 adds those orbitals and the step to x2c-QZVPPall with diffuse functions, without extrapolating. Whatever the cluster leaves out, such as most of a molecule's binding by dispersion, stays the hybrid's. As a test of the cut, the change from r²SCAN+rVV10 to HSE06-D3(BJ) in the barrier differs by 0.01 eV between cluster and slab, or 1% of that value. In six other cases, ωB97M-V's values on a cluster lay a mean 0.07 eV (6%) from its values on the whole slab in our DFT code, mostly binding more, and 0.19 eV (25%) for one adsorption.", "zero_point_terms": "They are harmonic, from the vibrations of 9 atoms at and around the reacting bonds, with all the others held. Each is for r²SCAN+rVV10's own states, and needn't suit a method whose value is between others. DFT's are from central differences of 0.03 Å, which soften the turning of an X–H, so that a free H₂'s or HF's reads up to about 200i cm⁻¹. "}, "known_errors": ["This sort of step hasn't been checked against measurements. Where 17 of our saddles' energies from the gas were set against experiments, mostly for small molecules on silicon and metals, r²SCAN+rVV10 was off by 0.38 eV on average (70% of their mean size), and too low in 16. On the same structures the error was 0.30 eV (55%) in rev-vdW-DF2, 0.28 eV (51%) in RPBE. These checks, and any counts of repeated searches, are from calculations in our DFT code, another code. On our DFT code's structures for 81 cases, VASP's barriers and energies differed from that code's by a mean 0.016 eV in r²SCAN+rVV10 (1.4% of their mean size), by 0.009 eV or less in HSE06-D3(BJ) and RPBE (under 1%), and by 0.031 eV in rev-vdW-DF2 (3%). In the 38 quickest of 64 cases that were repeated whole, r²SCAN+rVV10's values differed by a median 0.013 eV (1%). But three of those searches ended with another path or site, and had values up to fourfold, or 1.5 eV, apart.", "In 94 random steps of this kind, a second search with two to four times the tries found a path more than 0.1 eV lower, or one with no barrier, in 6, where barriers averaged 1.0 eV. Six slower ones hadn't ended, and neither search can find a mechanism that wasn't among its routes.", "In our DFT code, a finer k-mesh moved barriers and reaction energies by under 0.01 eV on average (under 1%), and by 0.17 eV at most.", "Energies are electronic ones, extrapolated to no smearing, with no zero-point, thermal or entropy terms and no spin–orbit coupling. They hold for this slab and coverage, and the slab's size wasn't varied for this case."], "reacting_bonds": {"site_and_mechanism": "the two bonds swap partners", "bonds_to_form": ["As91–Si5", "H92–H89"], "bonds_to_break": ["As91–H92", "Si5–H89"]}, "outcome": "One saddle was found on the path.", "values": [{"quantity": "barrier", "definition": "The energy of the saddle less that of the path's start.", "eV": {"r²SCAN+rVV10": 1.94, "CCSD(T) on a cluster": 2.29, "HSE06-D3(BJ)": 1.98, "rev-vdW-DF2": 1.8, "RPBE": 2.08, "ωB97M-V on a cluster": 2.31}, "agreement": "The slab's 3 methods with dispersion span 0.18 eV, or 9% of r²SCAN+rVV10's value.", "zero_point_term_to_add_eV": {"r²SCAN+rVV10": -0.07}}, {"quantity": "saddle's energy from the gas", "definition": "The energy of the saddle less that of the reactants apart. It's negative where the saddle lies below the gas's level.", "eV": {"r²SCAN+rVV10": 1.8, "CCSD(T) on a cluster": 2.1, "HSE06-D3(BJ)": 1.76, "rev-vdW-DF2": 1.65, "RPBE": 2.15, "ωB97M-V on a cluster": 2.11}, "agreement": "The slab's 3 methods with dispersion agree on the sign, and span 0.15 eV, or 8% of r²SCAN+rVV10's value. RPBE, without dispersion, has the same sign as r²SCAN+rVV10.", "zero_point_term_to_add_eV": {"r²SCAN+rVV10": -0.05}}, {"quantity": "reverse barrier", "definition": "The energy of the saddle less that of the path's end.", "eV": {"r²SCAN+rVV10": 2.27, "CCSD(T) on a cluster": 2.61, "HSE06-D3(BJ)": 2.36, "rev-vdW-DF2": 2.17, "RPBE": 2.27, "ωB97M-V on a cluster": 2.61}, "agreement": "The slab's 3 methods with dispersion span 0.19 eV, or 8% of r²SCAN+rVV10's value.", "zero_point_term_to_add_eV": {"r²SCAN+rVV10": 0.03}}, {"quantity": "largest rise", "definition": "Each method's own largest rise from one state to a later one, between the reactants and the products, among the states that it calculated. In r²SCAN+rVV10 it's from the path's start to the saddle.", "eV": {"r²SCAN+rVV10": 1.94, "CCSD(T) on a cluster": 2.29, "HSE06-D3(BJ)": 1.98, "rev-vdW-DF2": 1.8, "RPBE": 2.15, "ωB97M-V on a cluster": 2.31}, "agreement": "The slab's 3 methods with dispersion span 0.18 eV, or 9% of r²SCAN+rVV10's value.", "zero_point_term_to_add_eV": {"r²SCAN+rVV10": -0.07}}, {"quantity": "adsorption energy", "definition": "The energy of the path's start less that of the reactants apart. It's negative where the gas binds, before it reacts. Only places near the reacting sites were searched.", "eV": {"r²SCAN+rVV10": -0.13, "CCSD(T) on a cluster": -0.19, "HSE06-D3(BJ)": -0.23, "rev-vdW-DF2": -0.15, "RPBE": 0.08, "ωB97M-V on a cluster": -0.2}, "agreement": "The slab's 3 methods with dispersion agree on the sign, and span 0.10 eV, or 77% of r²SCAN+rVV10's value. RPBE, without dispersion, has the opposite sign to r²SCAN+rVV10.", "zero_point_term_to_add_eV": {"r²SCAN+rVV10": 0.02}}, {"quantity": "reaction energy", "definition": "The energy of the products apart less that of the reactants apart. It's negative where the step releases energy. The surface after was relaxed from this path's end, and may not be in its lowest form.", "eV": {"r²SCAN+rVV10": -0.44, "CCSD(T) on a cluster": -0.46, "HSE06-D3(BJ)": -0.55, "rev-vdW-DF2": -0.48, "RPBE": -0.14, "ωB97M-V on a cluster": -0.44}, "agreement": "The slab's 3 methods with dispersion agree on the sign, and span 0.11 eV, or 25% of r²SCAN+rVV10's value. RPBE, without dispersion, has the same sign as r²SCAN+rVV10.", "zero_point_term_to_add_eV": {"r²SCAN+rVV10": -0.1}}, {"quantity": "reaction energy before anything leaves", "definition": "The energy of the path's end less that of the reactants apart.", "eV": {"r²SCAN+rVV10": -0.47, "CCSD(T) on a cluster": -0.52, "HSE06-D3(BJ)": -0.61, "rev-vdW-DF2": -0.52, "RPBE": -0.12, "ωB97M-V on a cluster": -0.5}, "agreement": "The slab's 3 methods with dispersion agree on the sign, and span 0.14 eV, or 30% of r²SCAN+rVV10's value. RPBE, without dispersion, has the same sign as r²SCAN+rVV10.", "zero_point_term_to_add_eV": {"r²SCAN+rVV10": -0.08}}, {"quantity": "desorption energy of what leaves", "definition": "The energy of the products apart less that of the path's end. It includes the surface's relaxation afterwards, and no barrier to it was searched for.", "eV": {"r²SCAN+rVV10": 0.03, "CCSD(T) on a cluster": 0.05, "HSE06-D3(BJ)": 0.06, "rev-vdW-DF2": 0.05, "RPBE": -0.02, "ωB97M-V on a cluster": 0.05}, "agreement": "The slab's 3 methods with dispersion agree on the sign, and span 0.03 eV.", "zero_point_term_to_add_eV": {"r²SCAN+rVV10": -0.02}}], "rate_constants": {"about": "log₁₀ of rates in s⁻¹ over one saddle at one site, by harmonic transition-state theory. Each takes its method's energies, and r²SCAN+rVV10's quantum vibrations of the atoms that the zero-point terms cover, with those under 50 cm⁻¹ raised to that. The spread is that of the methods with dispersion. It isn't the whole error, since tunnelling, other paths, anharmonic motion and the other atoms' entropy are left out. None is given where a barrier is too low for the theory, or from a molecule that the method binds by under 3kT. They haven't been checked against measurements, and aren't rates of growth or etching.", "tables": [{"of": "From the gas over the saddle. It's for a free site and an ideal gas at 1 Torr, and holds while adsorbed molecules mostly desorb again. None is given where they would mostly fill the site.", "rates": [{"celsius": 400, "log10_per_second": {"r²SCAN+rVV10": -10.4, "CCSD(T) on a cluster": -12.6, "HSE06-D3(BJ)": -10.1, "rev-vdW-DF2": -9.3, "RPBE": -13.0, "ωB97M-V on a cluster": -12.7}, "spread_in_decades": 3.4}, {"celsius": 600, "log10_per_second": {"r²SCAN+rVV10": -7.2, "CCSD(T) on a cluster": -8.9, "HSE06-D3(BJ)": -7.0, "rev-vdW-DF2": -6.3, "RPBE": -9.2, "ωB97M-V on a cluster": -9.0}, "spread_in_decades": 2.7}, {"celsius": 800, "log10_per_second": {"r²SCAN+rVV10": -5.2, "CCSD(T) on a cluster": -6.6, "HSE06-D3(BJ)": -5.0, "rev-vdW-DF2": -4.4, "RPBE": -6.8, "ωB97M-V on a cluster": -6.6}, "spread_in_decades": 2.2}, {"celsius": 1000, "log10_per_second": {"r²SCAN+rVV10": -3.7, "CCSD(T) on a cluster": -4.9, "HSE06-D3(BJ)": -3.6, "rev-vdW-DF2": -3.1, "RPBE": -5.1, "ωB97M-V on a cluster": -5.0}, "spread_in_decades": 1.9}]}, {"of": "From the path's start over the saddle. The molecule can desorb instead, so this doesn't rank gases by how readily they react.", "rates": [{"celsius": 400, "log10_per_second": {"r²SCAN+rVV10": null, "CCSD(T) on a cluster": null, "HSE06-D3(BJ)": -2.4, "rev-vdW-DF2": null, "RPBE": null, "ωB97M-V on a cluster": null}}]}]}, "notes": ["HSE06-D3(BJ)'s exact exchange is on VASP's coarser grid (PRECFOCK = Fast). "], "states": {"about": "All of these are r²SCAN+rVV10's, unless a key names another method. An atom's number is its place in the cell, and a bonded neighbour is any atom within about 1.3 times the sum of the covalent radii, which at a saddle can be a mere contact. Energies count from the surface before the step, with any arriving gas far away. An imaginary wavenumber is from DFT's curvature along a direction that the optimiser's model gave, so its size is roughly a lower limit. Stiff vibrations are the harmonic ones above 1300 cm⁻¹, of the atoms around the reacting bonds alone. A slab's gap and edges are those of the whole thin slab at its k-points, surface states and underside included, so they aren't the material's own. Those points omit Γ, so they can overstate even the slab's gap, and serve only to compare states. Where a molecule has no bound empty level, its LUMO is a state of its box. The dipole is the whole cell's, and is positive where its positive end is on top. Bader's charges are left out where their basins were doubtful, and on a slab with covalent bonds between like atoms, where their signs can mislead. Hirshfeld's are on another scale, and are usually several times smaller. ", "in_order": [{"state": "the surface before the step", "is": "a minimum", "lengths_Å": {"Si5–H89": 1.5}, "stiff_vibrations_per_cm": [2142], "bonded_neighbours_Å": {"Si5": "H89 1.50, Si18 2.35, Si17 2.35, Si14 2.35", "H89": "Si5 1.50"}, "hirshfeld_charges_e": {"Si5": 0.06, "H89": -0.07}, "gap_eV": {"r²SCAN+rVV10": 1.26, "HSE06-D3(BJ)": 1.68}, "band_edges_from_the_vacuum_eV": {"r²SCAN+rVV10": {"highest_filled": -5.0, "lowest_empty": -3.74}, "HSE06-D3(BJ)": {"highest_filled": -5.24, "lowest_empty": -3.56}}, "dipole_e_Å": 0.0}, {"state": "the arriving gas", "is": "a molecule of AsH₃", "lengths_Å": {"As91–H92": 1.52}, "stiff_vibrations_per_cm": [2180, 2200, 2201], "bonded_neighbours_Å": {"As91": "H94 1.52, H93 1.52, H92 1.52", "H92": "As91 1.52"}, "hirshfeld_charges_e": {"As91": 0.09, "H92": -0.03}, "homo_lumo_gap_eV": {"r²SCAN+rVV10": 6.74, "HSE06-D3(BJ)": 6.83}}, {"state": "the path's start", "is": "a minimum", "energy_eV": -0.13, "lengths_Å": {"As91–Si5": 4.22, "H92–H89": 2.89, "As91–H92": 1.52, "Si5–H89": 1.49}, "stiff_vibrations_per_cm": [2149, 2166, 2186, 2189], "bonded_neighbours_Å": {"Si5": "H89 1.49, Si14 2.34, Si18 2.34, Si17 2.35", "H89": "Si5 1.49", "As91": "H92 1.52, H94 1.52, H93 1.52", "H92": "As91 1.52"}, "hirshfeld_charges_e": {"Si5": 0.06, "H89": -0.07, "As91": 0.1, "H92": -0.03}, "gap_eV": {"r²SCAN+rVV10": 1.26, "HSE06-D3(BJ)": 1.68}, "dipole_e_Å": 0.02}, {"state": "the saddle", "is": "a saddle", "energy_eV": 1.8, "lengths_Å": {"As91–Si5": 2.87, "H92–H89": 0.95, "As91–H92": 1.82, "Si5–H89": 1.82}, "angles_deg": {"H92–As91–Si5": 62, "H89–Si5–As91": 53, "As91–H92–H89": 108, "Si5–H89–H92": 134}, "imaginary_wavenumber_per_cm": 888, "stiff_vibrations_per_cm": [1824, 1992, 2186], "bonded_neighbours_Å": {"Si5": "H89 1.82, Si18 2.34, Si17 2.35, Si14 2.36, As91 2.87", "H89": "H92 0.95, Si5 1.82", "As91": "H94 1.52, H93 1.56, H92 1.82, Si5 2.87", "H92": "H89 0.95, As91 1.82"}, "hirshfeld_charges_e": {"Si5": 0.06, "H89": -0.04, "As91": 0.11, "H92": -0.01}, "gap_eV": {"r²SCAN+rVV10": 1.27, "HSE06-D3(BJ)": 1.68}, "dipole_e_Å": -0.01}, {"state": "the path's end", "is": "a minimum", "energy_eV": -0.47, "lengths_Å": {"As91–Si5": 2.39, "H92–H89": 0.74, "As91–H92": 4.15, "Si5–H89": 5.86}, "stiff_vibrations_per_cm": [2154, 2169, 4358], "bonded_neighbours_Å": {"Si5": "Si18 2.35, Si17 2.35, Si14 2.35, As91 2.39", "H89": "H92 0.74", "As91": "H93 1.52, H94 1.52, Si5 2.39", "H92": "H89 0.74"}, "hirshfeld_charges_e": {"Si5": 0.03, "H89": -0.01, "As91": 0.06, "H92": -0.01}, "gap_eV": {"r²SCAN+rVV10": 1.27, "HSE06-D3(BJ)": 1.68}, "dipole_e_Å": -0.01}, {"state": "the surface after the step", "is": "a minimum", "lengths_Å": {"As91–Si5": 2.39}, "stiff_vibrations_per_cm": [2152, 2168], "bonded_neighbours_Å": {"Si5": "Si18 2.35, Si14 2.35, Si17 2.35, As91 2.39", "As91": "H93 1.52, H94 1.52, Si5 2.39"}, "hirshfeld_charges_e": {"Si5": 0.02, "As91": 0.06}, "gap_eV": {"r²SCAN+rVV10": 1.27, "HSE06-D3(BJ)": 1.68}, "band_edges_from_the_vacuum_eV": {"r²SCAN+rVV10": {"highest_filled": -5.01, "lowest_empty": -3.75}, "HSE06-D3(BJ)": {"highest_filled": -5.25, "lowest_empty": -3.57}}, "dipole_e_Å": -0.01}, {"state": "the leaving gas", "is": "a molecule of H₂", "lengths_Å": {"H92–H89": 0.74}, "stiff_vibrations_per_cm": [4379], "bonded_neighbours_Å": {"H89": "H92 0.74", "H92": "H89 0.74"}, "hirshfeld_charges_e": {"H89": 0.0, "H92": 0.0}, "homo_lumo_gap_eV": {"r²SCAN+rVV10": 10.86, "HSE06-D3(BJ)": 11.46}}]}, "structures": {"about": "Positions in Å of the reacting groups and the atoms that hold them, with the vacuum along +z. The slab is periodic in its plane, so two bonded atoms may be printed a cell apart. The minima and saddles are r²SCAN+rVV10's.", "the path's start": "Si5 1.93 5.54 17.64; Si14 1.92 3.32 16.88; Si17 0.00 6.66 16.90; Si18 3.85 6.66 16.90; H89 1.94 5.50 19.14; As91 1.27 7.11 21.50; H92 1.65 5.73 22.01; H93 0.57 7.44 22.81; H94 -0.02 6.57 20.89", "the saddle": "Si5 1.94 5.57 17.68; Si14 1.92 3.35 16.88; Si17 0.01 6.65 16.90; Si18 3.86 6.67 16.91; H89 2.45 4.82 19.27; As91 1.80 6.78 20.28; H92 2.61 5.16 20.14; H93 1.19 7.81 21.27; H94 0.59 5.88 20.40", "the path's end": "Si5 1.93 5.55 17.66; Si14 1.93 3.33 16.89; Si17 0.01 6.65 16.90; Si18 3.85 6.65 16.88; H89 6.08 3.03 20.95; As91 2.08 5.49 20.04; H92 5.51 3.46 21.18; H93 1.63 6.94 20.15; H94 0.65 4.99 20.18"}, "run_times": ["relaxations with the learned potential PET-MAD and D3(BJ) (90 atoms): 23 s on 8 vCPUs (AMD EPYC).", "search for the step's paths with the learned potential PET-MAD and D3(BJ) (94 atoms): 2,045 s on 16 vCPUs (AMD EPYC).", "single points of a molecule or a capped cluster in HSE06-D3(BJ), ωB97M-V, r²SCAN+rVV10, in a triple-zeta basis, in PySCF, 7 runs (2 to 18 atoms): 4 to 122 s each on 8 vCPUs (AMD EPYC, Intel Xeon).", "CCSD(T) of a molecule or a capped cluster in a triple-zeta basis, with MP2 in a quadruple-zeta one, in PySCF, 7 runs (2 to 18 atoms): 4 to 339 s each on 8 vCPUs (AMD EPYC, Intel Xeon)."]}